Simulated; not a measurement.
{"material": "amorphous SiO₂/largely crystalline HfO₂ with an oxide layer of Gd", "family": "dipole layers between amorphous silica and largely crystalline hafnia", "design": {"dopant": "Gd", "codopant": null, "share": 50}, "added_cations_1e14_per_cm2": {"Gd": 7.26}, "method": "Learned potentials made this structure. NEP89 quenched the two films, and PET-MAD relaxed them, and then, with every mass set to 25 u, melted the middle of the stack at 5000 K, held it at 3200 K for 4.5 ps, cooled it to 1400 K in 9 ps and then to 100 K, and relaxed it. r²SCAN in VASP at 420 eV (PAW, Γ point, dipole correction) then relaxed it for up to 12 steps, towards 0.12 eV/Å. Atoms tagged 0 stayed where the potentials put them, and those tagged 2 moved as one body. A threshold shift is the vacuum step of a blank, which is the same stack with a layer of HfO₂, less this stack's. The learned potential is poor for open 4f shells, so it melted Y in place of Gd, and only the DFT relaxation tells the two apart. There Gd is trivalent, with its 4f electrons held in the core, so their levels are left out of the gap. Our DFT code has no PAW file of Eu, Gd or Yb with 4f in the core, so VASP calculated these cells. The undoped ones are our DFT code's.", "check_against_measurements": "This method missed its check: for six elements, differences between mean shifts were 0.32 V off, where 0.25 was allowed and predicting no change gives 0.44. That supports a large change's direction, and not its size. The other quantities are unchecked. Measured with Gd alone, in other stacks: about −0.35 V from a cap of unknown dose, though +0.11 V without the gate's silicon overlayer (Caraveo-Frescas et al., Applied Physics Letters, 2012).", "limits": "There is no silicon channel, gate metal or fixed charge, and the layer was put at the interface by hand. The potentials have no explicit long-range electrostatics. PET-MAD's energies favour large dipoles more than r²SCAN's do, so it probably exaggerates differences between layers. The slab's free faces can set its gap. The melt's height is fixed by an assumed volume for each oxide, which the added thickness mostly repeats.", "note": "This is one small glass. Its step scatters from glass to glass by 0.6 to 1.2 V, depending on the layer, so only the mean of many is a prediction. A state's shares are of its weight inside VASP's PAW spheres, and another division would give other shares.", "zero_of_the_shifts": "The blank only adds HfO₂ to HfO₂, which should shift nothing, yet its vacuum step lies 0.26 ± 0.05 V from that of the stack with no layer, for an unknown cause. So the zero of these shifts is unsure by about that much, and those from the blank were mostly more negative than the measured ones.", "threshold_shift_of_all_cells_V": {"mean": -0.396, "standard_error": 0.07, "cells": 127, "mean_from_the_stack_with_no_layer": -0.132}, "r2SCAN": {"vacuum_step_hafnia_less_silica_eV": -2.085, "slab_gap_eV": 3.751, "highest_filled_state_shares": {"O": 0.98, "Si": 0.01, "Hf": 0.0, "Gd": 0.01}, "lowest_empty_state_shares": {"O": 0.15, "Si": 0.0, "Hf": 0.82, "Gd": 0.03}, "threshold_shift_V": 0.915, "largest_force_left_eV_per_angstrom": 0.5, "dopants": {"Gd": {"effective_coordination_number": 5.2, "oxygen_bond_angstrom": 2.3, "share_of_its_oxygens_on_Si": 0.45, "share_of_its_oxygens_on_Hf": 0.52}}, "Si_O_Si_bridges": 43, "oxygens_on_one_Si": 10, "O_O_bonds": 0}, "structure_from_the_learned_potentials": {"cell_angstrom": [10.5, 10.5, 29.0], "elements": "O O O O O Si Si O O O O O O O Si O O Si O O O Si Si Si Si O O Si O O O Si O Si O O O O O O O Si O O O Si O Si O O Si Si O O Si O Si O O Si Si O O O Si O Si O O Si O Si Hf Hf Hf Hf Hf O O O O Hf O O Hf O Hf Hf Hf O O O O Hf O Hf O O O O O O O O O O O O O O O Hf Hf O Hf O Hf O O O Hf O Hf O O O O Hf O Hf O Hf Hf Hf O O O O O O O O O Hf Gd O O Gd O Gd O O O Gd Gd O O O Gd O O O Gd Gd", "tags": "11101111001111100001111010001011000001101101100001000001001011000110000121212121212221212211122211122221221121121221221211112211111121221221221111111111111111111111", "positions_angstrom": [[10.339, 0.446, 12.406], [2.454, 7.581, 10.477], [2.472, 4.7, 9.894], [6.349, 4.383, 5.674], [6.929, 8.86, 9.316], [2.897, 7.517, 12.064], [3.575, 4.861, 11.079], [3.01, 5.815, 12.298], [3.03, 7.819, 6.027], [0.044, 4.913, 8.405], [9.974, 0.31, 9.903], [6.257, 3.241, 13.017], [3.887, 9.253, 14.961], [7.473, 4.591, 10.928], [0.275, 0.676, 13.961], [4.617, 9.996, 6.195], [5.6, 1.878, 5.681], [1.66, 4.864, 8.461], [2.139, 3.711, 7.429], [0.696, 4.558, 14.507], [9.4, 4.021, 12.511], [8.566, 3.44, 11.234], [2.482, 8.875, 9.422], [7.954, 4.515, 5.939], [6.588, 5.871, 10.534], [3.749, 8.804, 8.376], [10.024, 2.492, 7.36], [2.183, 3.877, 5.808], [5.829, 2.496, 10.325], [4.959, 3.397, 7.754], [8.069, 9.759, 11.548], [0.228, 3.515, 13.324], [3.728, 3.622, 5.378], [8.817, 10.15, 6.075], [9.662, 0.844, 5.343], [1.021, 2.878, 5.213], [1.15, 9.013, 8.373], [5.033, 5.536, 10.838], [6.535, 6.275, 8.988], [2.187, 6.271, 7.866], [1.32, 3.02, 12.311], [5.336, 2.551, 11.902], [5.723, 0.973, 8.153], [9.446, 8.353, 9.786], [2.394, 10.07, 10.457], [6.803, 7.678, 8.226], [1.872, 5.429, 5.399], [10.202, 9.527, 8.857], [5.679, 7.827, 7.056], [4.331, 8.23, 12.277], [5.149, 3.364, 6.126], [10.038, 2.383, 5.732], [9.385, 9.998, 7.576], [8.171, 4.303, 7.554], [5.798, 0.552, 6.571], [3.48, 1.911, 9.48], [9.48, 3.697, 8.302], [8.848, 3.365, 5.192], [8.29, 1.846, 11.548], [4.233, 8.568, 6.861], [7.988, 8.494, 10.509], [9.33, 3.24, 9.822], [7.244, 10.468, 6.191], [8.555, 5.945, 5.422], [9.135, 7.288, 6.141], [3.897, 3.42, 11.784], [4.936, 2.195, 8.928], [8.223, 7.359, 7.5], [0.26, 7.228, 6.319], [1.817, 6.752, 6.354], [8.934, 8.699, 5.34], [9.164, 0.496, 11.306], [0.883, 1.367, 23.371], [5.11, 4.829, 19.686], [3.477, 3.118, 22.286], [10.254, 8.431, 19.584], [8.726, 6.617, 22.263], [2.14, 10.407, 16.603], [2.361, 4.866, 21.991], [6.291, 6.593, 20.021], [7.606, 4.868, 21.979], [2.512, 3.263, 18.431], [4.848, 3.122, 23.76], [7.29, 10.112, 23.796], [6.142, 1.366, 23.383], [8.99, 10.15, 20.089], [3.478, 6.619, 22.284], [7.602, 3.125, 18.21], [8.724, 10.117, 22.262], [2.035, 3.115, 23.808], [2.688, 6.907, 16.207], [1.242, 8.34, 18.116], [3.69, 6.65, 20.064], [6.143, 4.867, 23.38], [10.092, 3.117, 23.738], [0.887, 4.865, 23.373], [0.944, 3.001, 19.667], [7.354, 7.175, 11.26], [10.284, 10.013, 14.922], [4.888, 1.374, 21.801], [4.888, 8.368, 21.8], [7.291, 6.618, 23.794], [2.033, 6.618, 23.8], [3.725, 3.152, 20.147], [7.607, 8.367, 21.976], [10.135, 1.371, 21.782], [4.049, 3.538, 15.146], [8.883, 3.151, 20.105], [10.135, 8.371, 21.783], [6.466, 4.913, 18.071], [3.642, 1.413, 18.168], [6.144, 8.365, 23.378], [7.701, 6.513, 18.548], [7.291, 3.118, 23.796], [0.887, 8.368, 23.371], [3.722, 4.891, 18.176], [3.476, 10.12, 22.283], [4.847, 10.12, 23.755], [6.204, 3.07, 19.799], [2.032, 10.118, 23.804], [2.522, 9.994, 18.442], [8.976, 6.594, 20.138], [5.18, 1.302, 19.566], [3.779, 10.066, 20.135], [10.094, 6.618, 23.738], [4.847, 6.619, 23.76], [0.945, 6.612, 19.856], [5.142, 8.292, 19.689], [10.243, 2.224, 14.344], [2.385, 6.604, 18.362], [8.874, 8.222, 18.106], [10.366, 4.87, 19.667], [8.724, 3.118, 22.263], [10.054, 1.393, 19.68], [2.359, 1.37, 21.988], [10.135, 4.866, 21.785], [9.33, 1.891, 17.853], [2.362, 8.371, 21.99], [4.885, 4.872, 21.8], [0.932, 10.388, 19.553], [10.091, 10.123, 23.737], [7.606, 1.367, 21.985], [1.181, 4.917, 17.976], [4.881, 7.904, 16.144], [1.647, 8.808, 15.208], [6.498, 1.444, 17.867], [6.348, 9.254, 15.557], [3.118, 1.516, 15.567], [7.838, 3.503, 16.157], [2.538, 1.435, 11.374], [4.739, 1.094, 12.442], [5.151, 6.234, 15.086], [6.272, 7.836, 17.775], [7.389, 9.863, 17.493], [2.888, 5.374, 14.636], [3.841, 8.366, 18.051], [1.92, 0.694, 13.904], [1.91, 7.771, 13.315], [10.17, 3.524, 16.367], [1.683, 2.646, 16.689], [9.066, 4.911, 18.093], [6.208, 9.977, 19.418], [6.119, 4.175, 14.964], [5.348, 9.641, 13.396]]}, "structure_after_r2SCAN": {"cell_angstrom": [10.5, 10.5, 29.0], "elements": "O O O O O Si Si O O O O O O O Si O O Si O O O Si Si Si Si O O Si O O O Si O Si O O O O O O O Si O O O Si O Si O O Si Si O O Si O Si O O Si Si O O O Si O Si O O Si O Si Hf Hf Hf Hf Hf O O O O Hf O O Hf O Hf Hf Hf O O O O Hf O Hf O O O O O O O O O O O O O O O Hf Hf O Hf O Hf O O O Hf O Hf O O O O Hf O Hf O Hf Hf Hf O O O O O O O O O Hf Gd O O Gd O Gd O O O Gd Gd O O O Gd O O O Gd Gd", "tags": "11101111001111100001111010001011000001101101100001000001001011000110000121212121212221212211122211122221221121121221221211112211111121221221221111111111111111111111", "positions_angstrom": [[10.244, 0.402, 12.346], [2.472, 7.497, 10.35], [2.484, 4.698, 9.872], [6.349, 4.383, 5.674], [6.952, 8.866, 9.306], [2.898, 7.58, 11.933], [3.518, 4.912, 11.091], [2.947, 5.882, 12.295], [3.03, 7.819, 6.027], [0.044, 4.913, 8.405], [9.942, 0.31, 9.876], [6.453, 3.337, 12.674], [4.136, 9.566, 14.603], [7.437, 4.611, 10.695], [0.298, 0.781, 13.82], [4.617, 9.996, 6.195], [5.6, 1.878, 5.681], [1.66, 4.864, 8.461], [2.139, 3.711, 7.429], [0.774, 4.693, 14.087], [9.209, 4.072, 12.432], [8.412, 3.418, 11.16], [2.477, 8.83, 9.384], [7.954, 4.515, 5.939], [6.522, 5.884, 10.485], [3.749, 8.804, 8.376], [10.024, 2.492, 7.36], [2.183, 3.877, 5.808], [5.75, 2.501, 10.263], [4.959, 3.397, 7.754], [7.992, 9.742, 11.527], [0.184, 3.628, 12.997], [3.728, 3.622, 5.378], [8.817, 10.15, 6.075], [9.662, 0.844, 5.343], [1.021, 2.878, 5.213], [1.15, 9.013, 8.373], [4.996, 5.546, 10.873], [6.427, 6.308, 8.959], [2.187, 6.271, 7.866], [1.108, 3.137, 11.823], [5.304, 2.626, 11.827], [5.723, 0.973, 8.153], [9.465, 8.347, 9.805], [2.415, 9.991, 10.458], [6.803, 7.678, 8.226], [1.872, 5.429, 5.399], [10.202, 9.527, 8.857], [5.679, 7.827, 7.056], [4.399, 8.175, 12.081], [5.149, 3.364, 6.126], [10.038, 2.383, 5.732], [9.385, 9.998, 7.576], [8.171, 4.303, 7.554], [5.798, 0.552, 6.571], [3.427, 1.888, 9.394], [9.48, 3.697, 8.302], [8.848, 3.365, 5.192], [8.19, 1.807, 11.471], [4.233, 8.568, 6.861], [8.0, 8.46, 10.494], [9.276, 3.192, 9.797], [7.244, 10.468, 6.191], [8.555, 5.945, 5.422], [9.135, 7.288, 6.141], [3.85, 3.468, 11.819], [4.89, 2.185, 8.876], [8.223, 7.359, 7.5], [0.26, 7.228, 6.319], [1.817, 6.752, 6.354], [8.934, 8.699, 5.34], [9.094, 0.492, 11.252], [1.172, 1.574, 22.688], [5.413, 5.04, 19.023], [3.767, 3.325, 21.604], [10.54, 8.628, 18.931], [9.015, 6.825, 21.58], [2.272, 10.837, 16.162], [2.65, 5.073, 21.308], [6.597, 6.798, 19.373], [7.895, 5.076, 21.296], [2.895, 3.462, 17.714], [5.137, 3.329, 23.077], [7.58, 10.319, 23.114], [6.432, 1.573, 22.7], [9.27, 10.316, 19.432], [3.768, 6.826, 21.601], [7.892, 3.27, 17.626], [9.013, 10.324, 21.579], [2.324, 3.322, 23.125], [3.018, 7.083, 15.732], [1.543, 8.556, 17.459], [4.013, 6.852, 19.419], [6.432, 5.074, 22.697], [10.382, 3.324, 23.055], [1.176, 5.072, 22.69], [1.189, 3.128, 18.755], [7.313, 7.169, 11.246], [10.322, 10.221, 14.92], [5.177, 1.581, 21.118], [5.177, 8.575, 21.117], [7.581, 6.825, 23.111], [2.322, 6.825, 23.117], [3.984, 3.42, 19.483], [7.896, 8.574, 21.293], [10.424, 1.578, 21.099], [4.625, 3.549, 14.805], [9.199, 3.325, 19.451], [10.425, 8.578, 21.1], [6.787, 5.096, 17.441], [3.951, 1.605, 17.562], [6.433, 8.572, 22.695], [7.993, 6.71, 17.909], [7.58, 3.326, 23.113], [1.176, 8.576, 22.688], [4.055, 5.124, 17.482], [3.765, 10.328, 21.6], [5.136, 10.328, 23.072], [6.47, 3.262, 19.165], [2.321, 10.325, 23.121], [2.8, 10.225, 17.884], [9.274, 6.794, 19.486], [5.496, 1.471, 18.907], [4.114, 10.296, 19.504], [10.383, 6.826, 23.055], [5.136, 6.826, 23.077], [1.232, 6.846, 19.233], [5.489, 8.524, 19.034], [10.336, 2.344, 14.076], [2.701, 6.825, 17.79], [9.192, 8.371, 17.447], [10.683, 5.092, 19.026], [9.013, 3.325, 21.58], [10.351, 1.541, 19.035], [2.649, 1.577, 21.305], [10.424, 5.073, 21.102], [9.494, 1.883, 17.26], [2.651, 8.578, 21.307], [5.175, 5.079, 21.117], [1.222, 10.524, 19.018], [10.38, 10.33, 23.054], [7.896, 1.574, 21.302], [1.528, 5.161, 17.382], [5.149, 8.084, 15.615], [1.808, 8.982, 14.96], [6.73, 1.65, 17.206], [6.67, 9.334, 14.909], [3.609, 1.514, 14.872], [8.23, 3.678, 15.674], [2.416, 1.435, 11.257], [4.743, 1.215, 12.502], [5.412, 6.397, 14.647], [6.575, 8.035, 17.155], [7.848, 10.123, 16.736], [3.108, 5.145, 14.595], [4.131, 8.629, 17.466], [1.927, 0.783, 13.566], [1.843, 8.117, 12.999], [10.517, 3.684, 15.96], [2.27, 3.125, 15.841], [9.382, 5.12, 17.511], [6.529, 10.182, 18.728], [6.54, 4.434, 14.56], [5.676, 9.656, 12.856]]}, "run_times": ["melt and quench of 2 cells with the learned potential PET-MAD, 64 runs (164 atoms): 2,354 to 4,982 s each on 4 vCPUs (AMD EPYC, Intel Xeon).", "r²SCAN relaxation in VASP, 128 runs (164 atoms): 1,077 to 14,718 s each on 16 vCPUs (AMD EPYC, Intel Xeon).", "HSE06 single point in VASP, 4 runs (164 atoms): 1,086 to 1,858 s each on 16 vCPUs (AMD EPYC)."]}